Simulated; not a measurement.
{"guest": "Cu", "face": "Ni(111)", "about": "Cu in place of Ni, from the face inwards. That bears on whether it gathers at the face of a growing film of Ni, or is buried in it.", "method": "Plane-wave PAW DFT in VASP 6.6.1, with its usual datasets at 450 eV. rev-vdW-DF2 made the structures, from the proposals of the learned potential PET-MAD. RPBE, BEEF-vdW and r²SCAN+rVV10 are single points on those, with all lengths scaled to each one's own lattice. The face is an ideal one, in a small cell with no other defect, and energies are electronic unless they say otherwise. The slab is Ni54, 10.1 Å thick with its lowest 18 atoms held, in a cell of 0.48 nm² by 23.6 Å. Its k-mesh is 3×3 for structures and 5×5 for energies, which are extrapolated from a Gaussian smearing of 0.2 eV, and have a dipole correction. The slab is a ferromagnet in every run, and rev-vdW-DF2's nonlocal term has its form for spin. Against rev-vdW-DF2's, lengths are +1.8% in RPBE, +1.2% in BEEF-vdW, -0.6% in r²SCAN+rVV10. The guest is counted from solid Cu, and the atom that it replaces from ferromagnetic solid Ni.", "search": "One Ni atom was replaced in each of 3 of its planes. At each site, PET-MAD relaxed 32 starts up to 1.5 Å off the site, and DFT the lowest one or two that stayed within 2.4 Å of it and left the other atoms on theirs. Any structure in which whole planes of the film had slid was set aside, even if lower, since these values are for the unfaulted film. The guest may be lower between the atoms, on top of the face, or where a neighbour has filled the site, none of which is sought here, and nor is any barrier.", "known_errors": ["Our check against measurements, mostly quoted ones, had only lone atoms in pure metals, with no halogen and only two on a lattice site. It added the interstitials' zero-point energies. For the deepest H's energy against the enthalpy of solution in the bulk, in 14 cases (H), rev-vdW-DF2 was off by a mean 0.11 eV (24% of their mean size), and by 21% in the changes between them, which met our mark. The first figure is 42% in RPBE, 52% in BEEF-vdW and 23% in r²SCAN+rVV10. For the face's state against the deepest, beside the enthalpy of segregation, in 15 cases (C, S, Si and H), rev-vdW-DF2 was off by a mean 0.29 eV (23% of their mean size), and by 56% in the changes between them, which missed our mark. The first figure is 25% in RPBE, 25% in BEEF-vdW and 30% in r²SCAN+rVV10. Those on a lattice site were off by 0.70 eV (50%) and 0.75 eV (79%), against measurements that we had marked beforehand as weak.", "In random samples, the differences between a case's states and tops moved by a mean 0.01 eV (1% of their mean size) and at most 0.10 eV, in 174 cases, with two more k-points each way in rev-vdW-DF2. Lone atoms' formation energies then moved by a mean 0.01 eV (1% of their mean size) and at most 0.14 eV, in 171 cases. The Bader charges' grid wasn't tested.", "Our DFT code, a second code with its own datasets, differed on the energies between states and tops by a mean 0.02 eV (1% of their mean size) and at most 0.14 eV, in 122 cases, and in r²SCAN+rVV10 by a mean 0.02 eV (1% of their mean size) and at most 0.15 eV, in 122 cases. It didn't repeat the formation energies.", "On lattice sites, a larger slab moved those differences in rev-vdW-DF2 by a mean 0.11 eV (13% of their mean size) and at most 0.53 eV, in 18 cases, and the formation energies by a mean 0.09 eV (5% of their mean size) and at most 0.59 eV, in 20 cases.", "Between the atoms, a larger slab moved those differences in rev-vdW-DF2 by a mean 0.08 eV (4% of their mean size) and at most 0.37 eV, in 9 cases, and the formation energies by a mean 0.05 eV (4% of their mean size) and at most 0.20 eV, in 9 cases.", "With three times the starts, on the same potential, 1 of 119 states and 1 of 15 tops were new or over 0.05 eV lower."], "sites": [{"site_under_the_outermost_atoms_Å": 0.0, "the_guest_lies": "in the site", "formation_energy_eV": {"rev-vdW-DF2": -0.09, "RPBE": -0.07, "BEEF-vdW": -0.09, "r²SCAN+rVV10": -0.01, "range": "0.08 eV, of values near zero", "signs": "too near zero to tell"}, "energy_over_that_at_4.0_Å_eV": {"rev-vdW-DF2": -0.28, "RPBE": -0.27, "BEEF-vdW": -0.27, "r²SCAN+rVV10": -0.26, "range": "0.02 eV, 7% of their mean size", "signs": "agree"}, "in_rev-vdW-DF2": {"move_off_the_site_Å": 0.12, "height_over_the_clean_face's_outermost_atoms_Å": 0.12, "nearest_neighbours_Å": {"Ni": [2.49, 2.49, 2.49, 2.49, 2.49, 2.49, 2.54, 2.54, 2.54]}, "bader_charge_e": 0.01, "largest_move_of_a_film_atom_Å": 0.02, "change_of_the_cell's_moment_μB": -0.9, "it_and_its_neighbours_Å": "Cu 0.00 0.00 0.12; Ni 1.24 -2.15 0.01; Ni 2.49 0.00 0.01; Ni -1.24 -2.15 0.01; Ni 1.24 2.15 0.01; Ni -2.49 0.00 0.01; Ni -1.24 2.15 0.01; Ni 1.23 0.71 -1.98; Ni 0.00 -1.42 -1.98; Ni -1.23 0.71 -1.98"}}, {"site_under_the_outermost_atoms_Å": 2.0, "the_guest_lies": "in the site", "formation_energy_eV": {"rev-vdW-DF2": 0.16, "RPBE": 0.16, "BEEF-vdW": 0.15, "r²SCAN+rVV10": 0.14, "range": "0.02 eV, 13% of their mean size", "signs": "agree"}, "energy_over_that_at_4.0_Å_eV": {"rev-vdW-DF2": -0.03, "RPBE": -0.04, "BEEF-vdW": -0.04, "r²SCAN+rVV10": -0.1, "range": "0.07 eV, of values near zero", "signs": "too near zero to tell"}, "in_rev-vdW-DF2": {"move_off_the_site_Å": 0.01, "height_over_the_clean_face's_outermost_atoms_Å": -2.0, "nearest_neighbours_Å": {"Ni": [2.47, 2.47, 2.47, 2.48, 2.48, 2.48, 2.48, 2.48, 2.48, 2.48, 2.48, 2.48]}, "bader_charge_e": 0.06, "largest_move_of_a_film_atom_Å": 0.02, "change_of_the_cell's_moment_μB": -1.0, "it_and_its_neighbours_Å": "Cu 0.00 0.00 -2.00; Ni 1.24 -0.72 0.02; Ni -1.24 -0.72 0.02; Ni 0.00 1.43 0.02; Ni 1.24 -2.14 -1.99; Ni 2.48 0.00 -1.99; Ni -1.24 -2.14 -1.99; Ni 1.24 2.15 -1.99; Ni -2.48 0.00 -1.99; Ni -1.24 2.15 -1.99; Ni 0.00 -1.43 -4.02; Ni 1.24 0.72 -4.02; Ni -1.24 0.72 -4.02"}}, {"site_under_the_outermost_atoms_Å": 4.0, "the_guest_lies": "in the site", "formation_energy_eV": {"rev-vdW-DF2": 0.19, "RPBE": 0.19, "BEEF-vdW": 0.19, "r²SCAN+rVV10": 0.25, "range": "0.06 eV, 29% of their mean size", "signs": "agree"}, "in_rev-vdW-DF2": {"move_off_the_site_Å": 0.01, "height_over_the_clean_face's_outermost_atoms_Å": -4.0, "nearest_neighbours_Å": {"Ni": [2.48, 2.48, 2.48, 2.48, 2.48, 2.48, 2.49, 2.49, 2.49, 2.49, 2.49, 2.49]}, "bader_charge_e": 0.04, "largest_move_of_a_film_atom_Å": 0.03, "change_of_the_cell's_moment_μB": -1.0, "it_and_its_neighbours_Å": "Cu 0.00 0.00 -4.00; Ni 1.24 -2.15 -4.00; Ni 2.48 0.00 -4.00; Ni -1.24 -2.15 -4.00; Ni 1.24 2.15 -4.00; Ni -2.48 0.00 -4.00; Ni -1.24 2.15 -4.00; Ni 0.00 -1.43 -6.03; Ni 1.24 0.72 -6.03; Ni -1.24 0.72 -6.03; Ni 1.24 -0.71 -1.96; Ni 0.00 1.43 -1.96; Ni -1.24 -0.72 -1.96"}}], "run_times": ["rev-vdW-DF2 single points on a crystal at several volumes in VASP, 2 runs (1 atoms): 356 to 406 s each on 16 vCPUs (AMD EPYC).", "RPBE single points on a crystal at several volumes in VASP, 2 runs (1 atoms): 24 to 41 s each on 16 vCPUs (AMD EPYC).", "BEEF-vdW single points on a crystal at several volumes in VASP, 2 runs (1 atoms): 333 to 380 s each on 16 vCPUs (AMD EPYC).", "r²SCAN+rVV10 single points on a crystal at several volumes in VASP, 2 runs (1 atoms): 81 to 106 s each on 16 vCPUs (AMD EPYC).", "a search with the learned potential PET-MAD, 4 runs (54 atoms): 36 to 68 s each on 16 vCPUs (AMD EPYC).", "rev-vdW-DF2 relaxation of a slab in VASP, with the learned potential PET-MAD choosing the steps, 5 runs (54 atoms): 1,452 to 2,078 s each on 16 vCPUs (AMD EPYC, Intel Xeon).", "rev-vdW-DF2 single point on a slab in VASP, with Bader's charges by critic2, 4 runs (54 atoms): 2,135 to 4,289 s each on 16 vCPUs (AMD EPYC, Intel Xeon).", "RPBE, BEEF-vdW and r²SCAN+rVV10 single points on a slab in VASP, 4 runs (54 atoms): 11,203 to 17,664 s each on 16 vCPUs (AMD EPYC, Intel Xeon)."]}